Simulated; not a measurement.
{"material": "amorphous SiO₂/largely crystalline HfO₂ with an oxide layer of 75% Tc and 25% Ge", "family": "dipole layers between amorphous silica and largely crystalline hafnia", "design": {"dopant": "Ge", "codopant": "Tc", "share": 75}, "added_cations_1e14_per_cm2": {"Ge": 1.81, "Tc": 5.44}, "method": "Learned potentials made this structure. NEP89 quenched the two films, and PET-MAD relaxed them, and then, with every mass set to 25 u, melted the middle of the stack at 5000 K, held it at 3200 K for 4.5 ps, cooled it to 1400 K in 9 ps and then to 100 K, and relaxed it. r²SCAN at 500 eV (PAW, Γ point, dipole correction) then relaxed it for up to 12 steps, towards 0.12 eV/Å. Atoms tagged 0 stayed where the potentials put them, and those tagged 2 moved as one body. The undoped stacks' and crystalline oxides' values were calculated beforehand in the DFT code, with the same PAW files. A threshold shift is the vacuum step of a blank, which is the same stack with a layer of HfO₂, less this stack's. In trials with Tc alone, no chain of bonds joined the silica to the hafnia in 8 of 11 cells. The shift of such a cell is that of two separate faces with the oxide between them, and not of a bonded gate stack.", "check_against_measurements": "This method missed its check: for six elements, differences between mean shifts were 0.32 V off, where 0.25 was allowed and predicting no change gives 0.44. That supports a large change's direction, and not its size. The other quantities are unchecked. No measured shift was compared for Ge. No measured shift was compared for Tc.", "limits": "There is no silicon channel, gate metal or fixed charge, and the layer was put at the interface by hand. The potentials have no explicit long-range electrostatics. PET-MAD's energies favour large dipoles more than r²SCAN's do, so it probably exaggerates differences between layers. The slab's free faces can set its gap. The melt's height is fixed by an assumed volume for each oxide, which the added thickness mostly repeats.", "note": "This is one small glass. Its step scatters from glass to glass by 0.6 to 1.2 V, depending on the layer, so only the mean of many is a prediction. A state's shares are as the DFT code divides it among the atoms, and another division would give other shares.", "zero_of_the_shifts": "The blank only adds HfO₂ to HfO₂, which should shift nothing, yet its vacuum step lies 0.26 ± 0.05 V from that of the stack with no layer, for an unknown cause. So the zero of these shifts is unsure by about that much, and those from the blank were mostly more negative than the measured ones.", "r2SCAN": {"vacuum_step_hafnia_less_silica_eV": -1.485, "slab_gap_eV": 1.707, "highest_filled_state_shares": {"Si": 0.0, "O": 0.94, "Hf": 0.05, "Tc": 0.0, "Ge": 0.0}, "lowest_empty_state_shares": {"Si": 0.0, "O": 0.49, "Hf": 0.03, "Tc": 0.48, "Ge": 0.0}, "threshold_shift_V": -0.347, "largest_force_left_eV_per_angstrom": 0.766, "dopants": {"Ge": {"effective_coordination_number": 4.35, "oxygen_bond_angstrom": 1.779, "share_of_its_oxygens_on_Si": 0.22, "share_of_its_oxygens_on_Hf": 0.67}, "Tc": {"effective_coordination_number": 4.03, "oxygen_bond_angstrom": 1.728, "share_of_its_oxygens_on_Si": 0.0, "share_of_its_oxygens_on_Hf": 0.54}}, "Si_O_Si_bridges": 47, "oxygens_on_one_Si": 2, "O_O_bonds": 0}, "structure_from_the_learned_potentials": {"cell_angstrom": [10.5, 10.5, 32.0], "elements": "Si O O O O Si O Si O O O O O O O O Si O O O O Si Si O Si Si Si Si O O O O O O O O O Si O O O Si Si O O O Si O Si Si Si Si O O Si O O O O O O O Si Si O O Si Si O Si O O Hf O O O Hf O O Hf O Hf Hf Hf O O O Hf Hf Hf O O O O O O O O O O O Hf O Hf Hf O O O Hf Hf O Hf O Hf O O O O O Hf Hf O O O O O Hf O O O O Hf Hf O Hf O O O O O O O Hf Hf Tc O O O Tc O O Ge O O O O O O Tc O O O O O O O O O Tc O O Tc Tc Ge O O O", "tags": "111110011001101000000000011101110111111111001001100110110110101100000001212111111121211212121212122122221121111111212222212221112212211122221222111111111111111111111111111111111", "positions_angstrom": [[1.761, 9.416, 11.499], [5.924, 3.849, 11.456], [8.788, 9.989, 13.256], [2.314, 7.878, 11.312], [4.102, 0.353, 10.413], [8.188, 0.898, 7.013], [1.486, 5.811, 5.364], [3.596, 1.096, 11.751], [0.041, 6.39, 11.435], [5.612, 6.841, 7.361], [10.018, 4.666, 8.624], [8.089, 3.304, 9.957], [9.656, 4.911, 13.499], [2.063, 1.444, 7.984], [8.733, 9.067, 10.655], [3.98, 1.221, 6.036], [5.26, 0.381, 6.606], [0.76, 6.857, 7.68], [5.217, 0.581, 8.207], [10.128, 4.132, 6.117], [8.543, 2.496, 7.34], [6.962, 6.324, 8.159], [1.515, 7.2, 6.274], [6.756, 0.891, 6.201], [4.861, 9.972, 9.315], [1.641, 6.392, 11.222], [9.248, 2.343, 10.614], [8.42, 1.039, 13.234], [9.312, 0.175, 6.039], [2.7, 2.479, 11.572], [8.041, 5.427, 11.525], [2.288, 5.265, 12.16], [3.102, 7.544, 6.487], [0.358, 9.166, 12.208], [6.351, 3.433, 14.033], [4.916, 1.633, 12.552], [6.245, 9.404, 9.953], [10.246, 3.416, 13.211], [1.55, 10.262, 10.126], [10.241, 1.582, 9.548], [6.502, 5.438, 9.447], [5.312, 3.213, 12.812], [1.259, 4.335, 6.078], [4.125, 8.691, 8.622], [1.85, 5.787, 9.757], [7.865, 5.227, 7.294], [2.407, 1.551, 6.354], [8.834, 7.493, 12.877], [9.266, 6.022, 12.369], [0.943, 5.465, 8.501], [9.067, 4.085, 7.373], [7.738, 9.16, 9.368], [0.61, 0.252, 20.198], [0.387, 9.993, 7.903], [9.273, 8.9, 12.191], [4.972, 1.702, 16.028], [1.448, 0.438, 5.658], [8.364, 1.404, 11.629], [3.954, 3.887, 13.362], [7.754, 7.709, 8.592], [10.206, 3.234, 11.58], [8.077, 10.421, 8.358], [7.139, 4.487, 10.59], [2.525, 3.742, 12.641], [0.643, 8.482, 5.721], [5.111, 9.277, 6.282], [0.287, 9.986, 6.28], [4.492, 8.036, 7.165], [2.027, 2.975, 5.62], [0.948, 0.635, 8.905], [1.867, 4.512, 7.581], [1.305, 3.354, 13.641], [8.456, 9.666, 25.097], [2.64, 0.785, 21.507], [4.575, 9.659, 26.583], [4.151, 7.233, 20.605], [7.164, 2.303, 21.479], [3.021, 9.61, 16.279], [5.192, 4.35, 18.355], [3.821, 0.763, 17.322], [8.696, 9.342, 22.821], [10.079, 4.412, 22.433], [0.621, 0.904, 26.194], [4.766, 7.9, 22.485], [7.341, 0.917, 24.814], [5.847, 6.011, 22.708], [8.76, 6.272, 23.0], [5.873, 0.912, 26.208], [2.791, 2.645, 20.581], [3.213, 6.15, 25.103], [3.686, 9.561, 23.12], [1.766, 9.652, 26.622], [6.068, 2.611, 23.131], [4.575, 6.153, 26.585], [4.336, 7.498, 17.87], [1.768, 6.149, 26.622], [9.648, 1.831, 18.337], [7.021, 6.165, 26.636], [1.77, 2.65, 26.621], [9.018, 4.81, 20.902], [4.625, 4.409, 24.62], [0.624, 7.902, 26.198], [4.622, 0.907, 24.622], [0.622, 4.402, 26.197], [10.234, 1.067, 22.428], [0.75, 2.757, 21.905], [4.578, 2.661, 26.577], [1.132, 6.187, 19.381], [2.518, 6.236, 21.105], [10.322, 7.968, 22.594], [3.417, 4.498, 20.955], [4.563, 0.881, 22.51], [4.509, 9.66, 20.893], [4.922, 4.136, 22.497], [9.868, 0.916, 24.61], [3.403, 2.673, 23.001], [9.873, 7.911, 24.615], [4.626, 7.902, 24.625], [9.826, 9.666, 26.568], [5.872, 4.412, 26.21], [8.459, 6.165, 25.103], [9.186, 6.467, 18.046], [7.344, 7.914, 24.817], [7.021, 2.663, 26.63], [7.018, 9.663, 26.627], [0.692, 9.798, 22.666], [7.42, 6.07, 21.43], [6.494, 0.374, 22.115], [2.095, 0.902, 24.806], [9.827, 6.16, 26.576], [8.775, 2.702, 22.896], [8.457, 2.666, 25.099], [3.211, 9.653, 25.104], [0.782, 6.085, 22.283], [5.466, 8.662, 19.449], [3.337, 6.372, 22.941], [9.87, 4.414, 24.614], [2.099, 7.9, 24.813], [7.343, 4.419, 24.819], [2.095, 4.401, 24.808], [2.635, 9.662, 18.981], [9.829, 2.662, 26.57], [5.874, 7.909, 26.212], [3.211, 2.654, 25.099], [3.544, 7.92, 16.358], [1.58, 8.197, 21.045], [9.424, 2.176, 13.868], [2.19, 6.95, 16.146], [2.031, 9.868, 20.549], [7.584, 2.641, 16.441], [6.648, 8.125, 21.696], [6.411, 2.146, 15.209], [3.348, 1.892, 18.846], [7.902, 4.151, 18.453], [1.303, 3.389, 19.249], [6.663, 6.612, 19.451], [6.68, 5.842, 16.654], [9.365, 7.614, 20.686], [6.612, 5.234, 18.215], [7.117, 0.936, 14.192], [2.802, 4.296, 17.059], [7.889, 0.105, 17.317], [6.538, 4.235, 21.135], [7.316, 9.454, 19.702], [0.209, 8.613, 18.4], [4.836, 2.279, 20.998], [1.86, 1.705, 16.73], [7.011, 1.803, 19.311], [10.219, 7.194, 19.134], [0.176, 3.91, 16.75], [8.729, 0.809, 21.153], [1.547, 3.273, 17.476], [8.04, 1.651, 17.918], [7.632, 9.71, 21.403], [5.119, 10.038, 18.084], [2.704, 10.391, 12.427], [4.603, 7.634, 15.094]]}, "structure_after_r2SCAN": {"cell_angstrom": [10.5, 10.5, 32.0], "elements": "Si O O O O Si O Si O O O O O O O O Si O O O O Si Si O Si Si Si Si O O O O O O O O O Si O O O Si Si O O O Si O Si Si Si Si O O Si O O O O O O O Si Si O O Si Si O Si O O Hf O O O Hf O O Hf O Hf Hf Hf O O O Hf Hf Hf O O O O O O O O O O O Hf O Hf Hf O O O Hf Hf O Hf O Hf O O O O O Hf Hf O O O O O Hf O O O O Hf Hf O Hf O O O O O O O Hf Hf Tc O O O Tc O O Ge O O O O O O Tc O O O O O O O O O Tc O O Tc Tc Ge O O O", "tags": "111110011001101000000000011101110111111111001001100110110110101100000001212111111121211212121212122122221121111111212222212221112212211122221222111111111111111111111111111111111", "positions_angstrom": [[1.784, 9.455, 11.507], [5.958, 3.848, 11.418], [8.753, 9.982, 13.268], [2.348, 7.92, 11.323], [4.141, 0.35, 10.436], [8.188, 0.898, 7.013], [1.486, 5.811, 5.364], [3.682, 1.109, 11.778], [0.162, 6.352, 11.55], [5.612, 6.841, 7.361], [10.018, 4.666, 8.624], [8.127, 3.296, 9.969], [9.681, 4.882, 13.521], [2.063, 1.444, 7.984], [8.728, 9.073, 10.663], [3.98, 1.221, 6.036], [5.26, 0.381, 6.606], [0.76, 6.857, 7.68], [5.217, 0.581, 8.207], [10.128, 4.132, 6.117], [8.543, 2.496, 7.34], [6.962, 6.324, 8.159], [1.515, 7.2, 6.274], [6.756, 0.891, 6.201], [4.861, 9.972, 9.315], [1.737, 6.408, 11.232], [9.295, 2.364, 10.64], [8.559, 1.067, 13.306], [9.312, 0.175, 6.039], [2.832, 2.514, 11.584], [8.122, 5.426, 11.502], [2.52, 5.311, 12.104], [3.102, 7.544, 6.487], [0.362, 9.226, 12.197], [6.593, 3.529, 13.898], [5.026, 1.621, 12.574], [6.247, 9.398, 9.944], [10.374, 3.441, 13.187], [1.58, 10.276, 10.12], [10.25, 1.575, 9.561], [6.533, 5.444, 9.455], [5.438, 3.205, 12.807], [1.259, 4.335, 6.078], [4.125, 8.691, 8.622], [1.842, 5.814, 9.753], [7.865, 5.227, 7.294], [2.407, 1.551, 6.354], [8.882, 7.489, 12.875], [9.323, 6.011, 12.393], [0.943, 5.465, 8.501], [9.067, 4.085, 7.373], [7.741, 9.159, 9.365], [1.528, 0.935, 20.404], [0.387, 9.993, 7.903], [9.281, 8.914, 12.194], [5.35, 2.243, 16.154], [1.448, 0.438, 5.658], [8.438, 1.458, 11.71], [4.096, 3.874, 13.408], [7.754, 7.709, 8.592], [10.292, 3.263, 11.56], [8.077, 10.421, 8.358], [7.187, 4.494, 10.587], [2.688, 3.794, 12.631], [0.643, 8.482, 5.721], [5.111, 9.277, 6.282], [0.287, 9.986, 6.28], [4.492, 8.036, 7.165], [2.027, 2.975, 5.62], [0.948, 0.635, 8.905], [1.867, 4.512, 7.581], [1.434, 3.467, 13.603], [9.324, 10.321, 25.151], [3.336, 1.499, 21.747], [5.443, 10.314, 26.637], [4.998, 8.026, 20.706], [8.136, 3.096, 21.541], [4.08, 9.91, 16.151], [5.874, 5.143, 18.289], [4.373, 1.11, 17.436], [9.388, 9.889, 22.821], [10.915, 5.105, 22.514], [1.49, 1.559, 26.248], [5.675, 8.442, 22.647], [8.209, 1.572, 24.868], [6.764, 6.662, 22.778], [9.578, 6.892, 23.019], [6.741, 1.567, 26.261], [3.446, 3.293, 20.681], [4.081, 6.805, 25.157], [4.752, 10.212, 23.11], [2.634, 10.307, 26.675], [6.892, 3.33, 23.076], [5.444, 6.808, 26.638], [5.406, 8.041, 17.864], [2.636, 6.804, 26.676], [10.366, 2.777, 18.081], [7.889, 6.82, 26.689], [2.639, 3.305, 26.674], [9.713, 5.254, 21.016], [5.494, 5.064, 24.673], [1.492, 8.557, 26.252], [5.49, 1.562, 24.676], [1.491, 5.057, 26.251], [11.258, 1.703, 22.402], [1.633, 3.563, 21.895], [5.447, 3.316, 26.63], [1.994, 7.05, 19.415], [3.321, 7.011, 21.135], [11.088, 8.685, 22.642], [4.08, 5.222, 20.976], [5.349, 1.635, 22.526], [4.932, 10.562, 20.611], [5.67, 4.832, 22.473], [10.736, 1.571, 24.664], [4.231, 3.395, 23.103], [10.741, 8.566, 24.668], [5.494, 8.556, 24.679], [10.694, 10.32, 26.622], [6.74, 5.067, 26.263], [9.327, 6.82, 25.157], [10.045, 6.987, 18.08], [8.212, 8.568, 24.871], [7.89, 3.318, 26.683], [7.886, 10.318, 26.68], [1.399, 10.407, 22.933], [8.248, 6.691, 21.412], [7.256, 1.154, 21.919], [2.963, 1.557, 24.86], [10.695, 6.815, 26.63], [9.7, 3.346, 22.968], [9.325, 3.321, 25.152], [4.08, 10.308, 25.158], [1.594, 6.818, 22.267], [6.345, 9.28, 19.476], [4.209, 6.966, 22.988], [10.738, 5.069, 24.667], [2.967, 8.555, 24.867], [8.211, 5.074, 24.872], [2.963, 5.056, 24.862], [3.204, 10.078, 18.634], [10.697, 3.317, 26.624], [6.742, 8.564, 26.266], [4.079, 3.308, 25.153], [4.339, 8.213, 16.468], [2.538, 9.112, 21.091], [9.673, 2.141, 13.866], [2.852, 7.482, 16.749], [3.113, 10.635, 20.29], [7.984, 3.186, 16.394], [7.338, 8.873, 21.575], [6.792, 2.481, 15.276], [3.785, 1.904, 19.204], [8.571, 4.81, 18.317], [2.24, 4.102, 19.057], [7.525, 7.286, 19.418], [7.426, 6.581, 16.585], [10.138, 8.172, 20.682], [7.328, 5.958, 18.137], [7.375, 1.092, 14.418], [3.731, 4.621, 16.775], [8.726, 0.824, 17.408], [7.246, 4.936, 21.079], [8.165, 10.131, 19.684], [0.74, 9.359, 18.363], [5.446, 3.044, 21.006], [2.504, 2.198, 16.829], [7.943, 2.54, 19.405], [10.987, 7.894, 19.114], [1.055, 4.617, 16.497], [9.635, 1.447, 21.261], [2.323, 3.89, 17.296], [8.759, 2.419, 17.867], [8.456, 10.458, 21.386], [5.906, 10.646, 18.157], [2.733, 10.432, 12.435], [5.037, 7.484, 15.131]]}, "run_times": ["melt and quench of 2 cells with the learned potential PET-MAD, 64 runs (177 atoms): 2,318 to 9,558 s each on 4 vCPUs (AMD EPYC, Intel Xeon).", "r²SCAN relaxation, 124 runs (177 atoms): 171 to 2,116 s each on 16 vCPUs (AMD EPYC, Intel Xeon).", "HSE06 single point, 3 runs (177 atoms): 938 to 993 s each on 16 vCPUs (AMD EPYC)."]}